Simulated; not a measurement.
{"material": "amorphous SiO₂/largely crystalline HfO₂ with an oxide layer of 75% Na and 25% Sn", "family": "dipole layers between amorphous silica and largely crystalline hafnia", "design": {"dopant": "Sn", "codopant": "Na", "share": 75}, "added_cations_1e14_per_cm2": {"Na": 5.44, "Sn": 1.81}, "method": "Learned potentials made this structure. NEP89 quenched the two films, and PET-MAD relaxed them, and then, with every mass set to 25 u, melted the middle of the stack at 5000 K, held it at 3200 K for 4.5 ps, cooled it to 1400 K in 9 ps and then to 100 K, and relaxed it. r²SCAN at 500 eV (PAW, Γ point, dipole correction) then relaxed it for up to 12 steps, towards 0.12 eV/Å. Atoms tagged 0 stayed where the potentials put them, and those tagged 2 moved as one body. The undoped stacks' and crystalline oxides' values were calculated beforehand in the DFT code, with the same PAW files. A threshold shift is the vacuum step of a blank, which is the same stack with a layer of HfO₂, less this stack's.", "check_against_measurements": "This method missed its check: for six elements, differences between mean shifts were 0.32 V off, where 0.25 was allowed and predicting no change gives 0.44. That supports a large change's direction, and not its size. The other quantities are unchecked. No measured shift was compared for Na. No measured shift was compared for Sn.", "limits": "There is no silicon channel, gate metal or fixed charge, and the layer was put at the interface by hand. The potentials have no explicit long-range electrostatics. PET-MAD's energies favour large dipoles more than r²SCAN's do, so it probably exaggerates differences between layers. The slab's free faces can set its gap. The melt's height is fixed by an assumed volume for each oxide, which the added thickness mostly repeats.", "note": "This is one small glass. Its step scatters from glass to glass by 0.6 to 1.2 V, depending on the layer, so only the mean of many is a prediction. A state's shares are as the DFT code divides it among the atoms, and another division would give other shares.", "zero_of_the_shifts": "The blank only adds HfO₂ to HfO₂, which should shift nothing, yet its vacuum step lies 0.26 ± 0.05 V from that of the stack with no layer, for an unknown cause. So the zero of these shifts is unsure by about that much, and those from the blank were mostly more negative than the measured ones.", "threshold_shift_of_all_cells_V": {"mean": -1.238, "standard_error": 0.077, "cells": 121, "mean_from_the_stack_with_no_layer": -0.966}, "r2SCAN": {"vacuum_step_hafnia_less_silica_eV": 0.316, "slab_gap_eV": 3.029, "highest_filled_state_shares": {"O": 0.95, "Si": 0.0, "Hf": 0.04, "Na": 0.0, "Sn": 0.01}, "lowest_empty_state_shares": {"O": 0.52, "Si": 0.02, "Hf": 0.16, "Na": 0.02, "Sn": 0.27}, "threshold_shift_V": -1.685, "largest_force_left_eV_per_angstrom": 0.459, "dopants": {"Na": {"effective_coordination_number": 4.15, "oxygen_bond_angstrom": 2.37, "share_of_its_oxygens_on_Si": 0.52, "share_of_its_oxygens_on_Hf": 0.67}, "Sn": {"effective_coordination_number": 5.24, "oxygen_bond_angstrom": 2.032, "share_of_its_oxygens_on_Si": 0.09, "share_of_its_oxygens_on_Hf": 0.91}}, "Si_O_Si_bridges": 44, "oxygens_on_one_Si": 8, "O_O_bonds": 0}, "structure_from_the_learned_potentials": {"cell_angstrom": [10.5, 10.5, 29.0], "elements": "O O Si O O O O Si Si O O Si O O O Si O O Si Si Si O O Si O O O Si O O Si Si O O O O O Si Si O O O Si Si O O Si O O Si O O O O O O O O O Si O Si Si O O O O Si Si O O Si Hf O O O Hf Hf O O O Hf O Hf O Hf Hf O O Hf Hf O O O O Hf O O O O Hf Hf O Hf Hf O O O O O O O O O Hf Hf Hf Hf O O O O O Hf O O Hf O O O O Hf O O O Hf Hf O O O Hf O O O Na O O Na O Na Na Na O O Na O Sn Sn O", "tags": "100010111010110001101101111100110011101101010001000101011110010100001000112212121111212222222122211212122112112211121222122111111112122211221221111111111111111", "positions_angstrom": [[9.952, 3.201, 10.27], [0.514, 7.755, 8.295], [7.578, 5.099, 6.333], [5.448, 2.96, 7.688], [9.642, 0.906, 11.517], [6.96, 9.418, 6.116], [8.692, 4.87, 14.868], [9.102, 4.538, 10.701], [2.645, 0.528, 9.751], [1.35, 4.02, 5.749], [0.701, 9.154, 14.42], [0.034, 3.964, 6.733], [1.298, 1.389, 10.028], [5.442, 1.755, 13.391], [3.249, 5.728, 5.979], [6.077, 6.374, 8.587], [7.47, 6.648, 5.76], [10.087, 6.868, 13.822], [10.194, 1.595, 10.16], [3.808, 7.034, 6.743], [5.955, 4.61, 10.809], [7.529, 4.14, 10.549], [5.039, 7.69, 5.914], [8.602, 10.223, 11.877], [2.212, 5.59, 12.54], [7.79, 9.661, 10.558], [6.041, 0.993, 10.97], [4.216, 9.147, 11.336], [6.71, 7.757, 8.02], [0.316, 5.029, 7.925], [6.408, 10.298, 9.925], [5.132, 2.233, 14.914], [4.504, 6.445, 8.117], [2.979, 3.756, 7.82], [7.538, 0.247, 12.975], [3.167, 10.388, 11.139], [9.396, 4.833, 12.285], [4.164, 3.02, 8.644], [8.906, 5.785, 13.567], [9.312, 8.92, 12.448], [4.05, 3.232, 5.496], [9.661, 5.89, 9.909], [5.555, 2.891, 6.081], [0.124, 8.304, 13.215], [9.461, 0.794, 8.927], [3.743, 1.508, 9.053], [9.966, 0.881, 7.398], [5.248, 9.167, 10.044], [0.534, 10.145, 7.085], [2.902, 4.169, 6.229], [2.411, 9.718, 8.824], [6.097, 6.16, 10.174], [6.595, 4.036, 5.569], [7.492, 6.473, 13.238], [0.008, 2.388, 7.121], [3.563, 1.824, 15.124], [5.139, 9.639, 12.605], [3.579, 7.685, 11.428], [1.809, 6.264, 9.957], [0.559, 6.25, 8.936], [9.084, 4.483, 6.168], [5.989, 0.544, 12.551], [1.488, 8.949, 7.739], [4.792, 3.831, 9.943], [8.576, 0.774, 6.588], [6.12, 1.372, 5.906], [6.996, 5.216, 7.869], [7.029, 0.372, 6.842], [2.186, 6.771, 11.512], [2.605, 8.134, 6.853], [6.599, 0.377, 8.467], [6.583, 7.89, 6.396], [4.534, 3.962, 19.267], [2.999, 9.128, 19.82], [6.518, 5.488, 23.496], [1.6, 0.24, 21.689], [7.232, 5.51, 17.964], [2.71, 8.987, 21.971], [8.538, 3.808, 17.569], [9.376, 3.738, 21.491], [8.107, 2.118, 19.813], [1.904, 5.42, 18.029], [8.087, 8.917, 19.91], [9.583, 3.446, 19.4], [4.076, 1.99, 23.46], [2.953, 0.196, 16.066], [0.124, 0.236, 23.077], [4.13, 0.241, 21.496], [9.325, 1.99, 23.451], [2.713, 1.99, 21.98], [7.96, 5.487, 21.968], [9.323, 5.492, 23.447], [6.52, 8.983, 23.496], [6.337, 6.279, 16.25], [1.267, 1.988, 23.504], [5.375, 0.234, 23.08], [4.127, 3.737, 21.496], [3.295, 3.956, 17.766], [8.742, 0.969, 17.33], [6.846, 3.735, 21.689], [4.116, 7.35, 19.363], [5.374, 7.235, 23.074], [1.115, 7.942, 11.974], [5.374, 3.736, 23.081], [7.962, 1.987, 21.973], [8.68, 6.919, 17.649], [3.058, 5.525, 19.856], [1.597, 3.738, 21.69], [8.431, 5.396, 19.782], [3.621, 0.419, 17.855], [9.374, 7.236, 21.484], [6.846, 0.236, 21.686], [0.506, 3.937, 18.094], [6.631, 0.295, 18.663], [10.154, 4.217, 16.162], [0.122, 3.738, 23.079], [8.833, 0.196, 19.215], [2.71, 5.489, 21.974], [1.266, 5.49, 23.498], [9.378, 0.241, 21.489], [6.094, 1.475, 15.943], [4.124, 7.235, 21.49], [6.519, 1.984, 23.5], [4.774, 0.39, 19.476], [1.223, 0.11, 16.982], [2.769, 1.651, 19.904], [1.583, 0.276, 18.996], [6.092, 3.738, 17.866], [0.728, 6.643, 19.036], [3.247, 6.928, 17.515], [5.303, 8.391, 18.18], [0.122, 7.237, 23.071], [0.05, 1.554, 19.378], [1.593, 7.238, 21.679], [4.077, 8.986, 23.446], [7.96, 8.986, 21.966], [5.9, 5.506, 14.195], [0.462, 2.917, 15.075], [6.844, 7.237, 21.678], [1.268, 8.984, 23.496], [9.494, 7.44, 19.365], [9.326, 8.988, 23.441], [4.075, 5.49, 23.451], [5.312, 2.196, 19.722], [2.188, 6.856, 14.497], [3.87, 9.108, 15.518], [5.587, 5.815, 19.2], [7.771, 7.439, 11.16], [5.234, 3.828, 14.991], [0.174, 8.342, 16.566], [2.835, 3.895, 15.508], [10.093, 0.819, 15.499], [10.446, 9.354, 19.002], [4.393, 6.637, 14.594], [0.953, 3.791, 12.929], [5.597, 4.718, 12.343], [4.795, 7.601, 16.365], [7.043, 2.001, 17.621], [1.125, 5.58, 16.127]]}, "structure_after_r2SCAN": {"cell_angstrom": [10.5, 10.5, 29.0], "elements": "O O Si O O O O Si Si O O Si O O O Si O O Si Si Si O O Si O O O Si O O Si Si O O O O O Si Si O O O Si Si O O Si O O Si O O O O O O O O O Si O Si Si O O O O Si Si O O Si Hf O O O Hf Hf O O O Hf O Hf O Hf Hf O O Hf Hf O O O O Hf O O O O Hf Hf O Hf Hf O O O O O O O O O Hf Hf Hf Hf O O O O O Hf O O Hf O O O O Hf O O O Hf Hf O O O Hf O O O Na O O Na O Na Na Na O O Na O Sn Sn O", "tags": "100010111010110001101101111100110011101101010001000101011110010100001000112212121111212222222122211212122112112211121222122111111112122211221221111111111111111", "positions_angstrom": [[10.007, 3.222, 10.251], [0.514, 7.755, 8.295], [7.578, 5.099, 6.333], [5.448, 2.96, 7.688], [9.624, 0.961, 11.513], [6.96, 9.418, 6.116], [8.48, 4.765, 14.739], [9.117, 4.561, 10.654], [2.663, 0.515, 9.76], [1.35, 4.02, 5.749], [1.068, 8.935, 14.277], [0.034, 3.964, 6.733], [1.304, 1.35, 10.054], [5.272, 1.521, 13.384], [3.249, 5.728, 5.979], [6.077, 6.374, 8.587], [7.47, 6.648, 5.76], [9.992, 6.863, 13.834], [10.205, 1.614, 10.154], [3.808, 7.034, 6.743], [6.014, 4.515, 10.776], [7.578, 4.098, 10.406], [5.039, 7.69, 5.914], [8.652, 10.234, 11.897], [2.198, 5.484, 12.439], [7.844, 9.656, 10.571], [6.034, 0.925, 10.975], [4.238, 9.066, 11.278], [6.71, 7.757, 8.02], [0.316, 5.029, 7.925], [6.449, 10.266, 9.921], [4.821, 1.864, 14.92], [4.504, 6.445, 8.117], [2.979, 3.756, 7.82], [7.542, 0.21, 12.975], [3.229, 10.347, 11.122], [9.354, 4.852, 12.242], [4.164, 3.02, 8.644], [8.803, 5.777, 13.512], [9.43, 9.02, 12.555], [4.05, 3.232, 5.496], [9.697, 5.895, 9.886], [5.555, 2.891, 6.081], [0.211, 8.187, 13.152], [9.461, 0.794, 8.927], [3.743, 1.508, 9.053], [9.966, 0.881, 7.398], [5.309, 9.094, 10.006], [0.534, 10.145, 7.085], [2.902, 4.169, 6.229], [2.411, 9.718, 8.824], [6.065, 6.093, 10.17], [6.595, 4.036, 5.569], [7.373, 6.432, 13.264], [0.008, 2.388, 7.121], [3.272, 1.312, 14.962], [5.235, 9.449, 12.526], [3.551, 7.634, 11.354], [1.872, 6.205, 9.859], [0.559, 6.25, 8.936], [9.084, 4.483, 6.168], [5.982, 0.424, 12.544], [1.488, 8.949, 7.739], [4.797, 3.802, 9.933], [8.576, 0.774, 6.588], [6.12, 1.372, 5.906], [6.996, 5.216, 7.869], [7.029, 0.372, 6.842], [2.186, 6.674, 11.425], [2.605, 8.134, 6.853], [6.599, 0.377, 8.467], [6.583, 7.89, 6.396], [4.392, 3.448, 19.057], [2.906, 8.544, 19.672], [6.441, 4.903, 23.315], [1.522, -0.345, 21.509], [7.154, 5.029, 17.903], [2.633, 8.402, 21.791], [8.429, 3.399, 17.397], [9.298, 3.154, 21.31], [7.907, 1.595, 19.639], [1.816, 4.996, 17.845], [8.022, 8.288, 19.715], [9.42, 2.917, 19.187], [3.998, 1.405, 23.279], [2.481, -0.412, 15.632], [0.046, -0.348, 22.896], [4.052, -0.344, 21.315], [9.247, 1.405, 23.27], [2.636, 1.405, 21.8], [7.882, 4.902, 21.787], [9.245, 4.908, 23.266], [6.442, 8.398, 23.315], [6.305, 5.951, 16.256], [1.189, 1.403, 23.323], [5.297, -0.35, 22.9], [4.049, 3.152, 21.316], [3.16, 3.469, 17.574], [8.348, 0.491, 17.212], [6.768, 3.151, 21.508], [3.983, 6.782, 19.226], [5.296, 6.65, 22.893], [1.028, 7.78, 11.814], [5.296, 3.151, 22.901], [7.884, 1.402, 21.793], [8.803, 6.264, 17.45], [2.929, 4.964, 19.678], [1.519, 3.153, 21.51], [8.364, 4.882, 19.637], [3.193, -0.292, 17.537], [9.296, 6.652, 21.304], [6.769, -0.348, 21.506], [0.359, 3.608, 17.959], [6.426, -0.396, 18.652], [9.921, 4.068, 16.079], [0.044, 3.153, 22.898], [8.598, -0.362, 19.036], [2.632, 4.905, 21.793], [1.188, 4.906, 23.317], [9.3, -0.343, 21.308], [5.742, 1.053, 15.942], [4.047, 6.65, 21.309], [6.441, 1.399, 23.319], [4.419, -0.378, 19.147], [0.832, -0.216, 16.685], [2.638, 1.001, 19.701], [1.335, -0.199, 18.678], [6.035, 3.334, 17.76], [0.832, 6.389, 18.836], [3.296, 6.336, 17.295], [5.05, 8.065, 18.119], [0.044, 6.652, 22.89], [-0.154, 1.084, 19.098], [1.515, 6.653, 21.498], [3.999, 8.401, 23.265], [7.882, 8.402, 21.785], [5.974, 5.081, 14.27], [0.174, 2.779, 14.923], [6.766, 6.652, 21.498], [1.19, 8.4, 23.315], [9.494, 6.914, 19.205], [9.248, 8.404, 23.261], [3.997, 4.906, 23.271], [5.015, 1.55, 19.055], [2.353, 6.497, 14.502], [3.684, 8.594, 15.354], [5.482, 5.35, 19.089], [6.954, 7.692, 11.57], [4.937, 3.472, 14.96], [-0.118, 7.742, 16.392], [2.421, 3.305, 15.422], [9.69, 0.82, 15.521], [10.277, 8.874, 18.728], [4.561, 6.323, 14.436], [0.849, 3.706, 12.858], [5.766, 4.45, 12.327], [4.767, 7.264, 16.263], [6.61, 1.404, 17.71], [0.994, 5.315, 15.977]]}, "run_times": ["melt and quench of 2 cells with the learned potential PET-MAD, 64 runs (159 atoms): 3,221 to 5,228 s each on 4 vCPUs (AMD EPYC, Intel Xeon).", "r²SCAN relaxation, 124 runs (159 atoms): 97 to 925 s each on 16 vCPUs (AMD EPYC, Intel Xeon).", "HSE06 single point, 4 runs (159 atoms): 355 to 766 s each on 16 vCPUs (AMD EPYC, Intel Xeon)."]}